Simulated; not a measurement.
{"formula": "EuZn2P2", "space_group": "P-3m1", "property": "optical response and colour of a metal", "method": {"name": "r²SCAN", "program": "dft", "known_error": "In our tests on 21 metals, its reflectance near 633 nm missed the measured one by 4 percentage points in the median, but by 19 to 28 in copper, TiN and AuAl₂, and in an earlier test by 38 in VN."}, "notes": ["The spectrum is that of independent particles, without local fields or spin–orbit coupling. The free electrons' damping isn't calculated, but taken as 0.1 eV. The transitions between bands are smeared by 0.1 eV, and their lifetimes, which would smooth peaks and dips, are left out.", "A reflectance is a flat surface's at normal incidence, and the colour is that of its mirror reflection in daylight. They and ε are means over polarisations. The film is free-standing and has that mean ε, and the sunlight is AM1.5G. The sphere is far smaller than the wavelength, and a value for a range is a mean over photon energy.", "These are the figures of the magnetic order that is given, and can change much with that order. The plasma energy and colour can be far off if the moments are false. r²SCAN misplaces the f levels of Eu, so the transitions from or to them are unreliable.", "The remaining notes are on the crystal's structure and ground state.", "r²SCAN can make the volume of a compound of divalent Eu 5% too small.", "r²SCAN can choose the wrong magnetic order in a metal."], "caution": "Some of these results are doubtful; see the notes after them.", "values": {"unscreened_plasma_energy_of_free_electrons_eV": null, "polarisation_of_plasmon_and_onset": "none, as they are those of the mean ε", "lowest_plasmon_eV": null, "interband_onset_eV": null, "reflectance_percent": {"450 nm": 39, "550 nm": 37, "633 nm": 33, "650 nm": 33}, "permittivity_at_633_nm": {"ε1": 13, "ε2": 3.4}, "interband_ε2": {"0.5 eV": 8.3, "0.75 eV": 5.8, "1 eV": 5.8, "1.25 eV": 3.1, "1.5 eV": 2.5, "2 eV": 3.4, "3 eV": 9.7, "5 eV": 14}, "colour_CIELAB": {"L*": 67, "a*": -3, "b*": -4, "C*": 5}, "sunlight_absorbed_by_an_opaque_piece_percent": 67, "daylight_through_a_10_nm_film_percent": 46, "width_of_hyperbolic_range_eV": 0.0, "absorption_of_a_small_sphere_in_water_um2_per_um3": {"400 to 700 nm": 5.6, "700 to 1350 nm": 2.7}, "mean_interband_ε2_from_800_to_2500_nm": 4.8}, "structure": {"cell": {"a": 4.059, "c": 6.89}, "sites": [["Eu", "1a", 0, 0, 0], ["Zn", "2d", "1/3", "2/3", 0.3666], ["P", "2d", "1/3", "2/3", 0.7306]], "relaxed_in": "r²SCAN", "starting_structure": "a calculated one from the Materials Project"}, "ground_state": {"method": "r²SCAN", "program": "dft", "energy_above_hull_meV_per_atom": 0, "magnetic_order": "ferromagnetic", "kind_of_order_is_decided_in_this_method": false}, "notes_on_the_results": {"notes": ["In this method it is a semimetal, whose few free carriers depend on how the Fermi level is smeared. Their plasma energy comes out about 1.2 eV (1.5 across c and 0.6 along c), which is too rough to count as a value, and the plasmon gets none either.", "Up to 8 eV, the mean ε₂ of the transitions between bands has local peaks of 15 at 3.8 eV and 14 at 4.9 eV. It is already over 1 at 0.3 eV, the lowest energy that is looked at, so no onset is given.", "At 633 nm, depending on the polarisation, it reflects 32% across c and 35% along c, a contrast of 3 points.", "Between 0.5 and 5 eV, a small sphere of it in water absorbs with its most prominent peak at 1.04 eV, where its cross-section for each volume is 4.0 μm² per μm³ and ε is 6.3 + 5.4i for the polarisation that absorbs most. By 5 eV that cross-section has risen further, to 34. The sphere's plasmon needs ε₁ near −3.5 and a small ε₂.", "From 5.00 eV to 5.83 eV, ε₁ is negative for one polarisation and positive for another, and that is the widest of several such stretches. But to count as hyperbolic it has to be larger in size than ε₂ in both, and no such range is 0.05 eV wide. Within that stretch it comes nearest at 5.33 eV, where ε is −2.0 + 13i across c and 1.9 + 12i along c.", "The remaining notes are on the crystal's structure and ground state.", "The magnetic order is undecided, since the lowest states are too close to rank with confidence.", "r²SCAN puts europium's filled 4f states too high, which often closes a gap, and then makes its magnetic order unreliable. In that functional the crystal's electrons nearly fill whole bands, so the real one may well be a semiconductor."]}, "run_times": {"this_property": ["r²SCAN single point with independent-particle optics (5 atoms, 1,176 k-points, 41 empty bands, spin-polarised): 35 min on 4 vCPUs (AMD EPYC)."]}}